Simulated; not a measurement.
{"formula": "V8Zn", "space_group": "I4/mmm", "property": "magnetic ground state among collinear orders", "method": {"name": "r²SCAN", "program": "dft", "known_error": "On metals of V to Ni other than oxides and halides in our tests, it told rightly whether a magnet has a net moment or is an antiferromagnet in 82 of 96, made strong magnets' net moments 14% too large on average, and gave moments to 13 of 22 that have no magnetic order. Its competing phases and elements may have used any of our builds. Put on one zero, their energies agreed within 0.13 meV per atom in nine of ten, but about one magnetic run in fifty ended in another state."}, "notes": ["The moments are spins alone, and a site's is that within a sphere whose radius is about 0.4 of its atom's shortest bond.", "A label such as V1 counts that element's sites, in the structure's order.", "Plain r²SCAN's moments in the antiferromagnetic metals that we tested were about right where the measured ones are large, but 1 to 2 μB too high where those are about 2 μB or less. Plain r²SCAN also gives moments, small or large, to many metals that have no magnetic order."], "caution": "Some of these results are doubtful; see the notes after them.", "structure": {"cell": {"a": 8.881, "c": 3.077}, "sites": [["V", "8h", 0.33, 0.33, 0], ["V", "8i", 0.3345, 0, 0], ["Zn", "2a", 0, 0, 0]], "relaxed_in": "r²SCAN", "starting_structure": "a calculated one from the Alexandria database"}, "values": {"magnetic_order": "antiferromagnetic", "kind_of_order_is_decided_in_this_method": true, "net_moment_μB_per_formula_unit": 0.0, "site_moments_μB": {"V1": [0.82, -0.82], "V2": [0.41, -0.41, 0.0]}, "list_of_orders": [{"order": "the ground state's order (spins opposed in half of the V1–V1 pairs at 2.51 Å and all at 3.00 Å)", "energy_meV_per_magnetic_atom": -5.3}, {"order": "spins opposed in all of the V1–V1 pairs at 2.51 Å and half at 3.00 Å (0.4 μB on only half of the V)", "energy_meV_per_magnetic_atom": -0.8}, {"order": "spins opposed in all of the V1–V1 pairs at 2.51 Å (0.4 μB on only 1/4 of the V)", "energy_meV_per_magnetic_atom": -0.5}, {"order": "no moments", "energy_meV_per_magnetic_atom": 0}]}, "ground_state": {"method": "r²SCAN", "program": "dft", "energy_above_hull_meV_per_atom": 13}, "notes_on_the_results": {"notes": ["By their coarse meshes of k-points, the list's energies can be several meV off.", "Spins are opposed in half of the V1–V1 pairs at 2.53 Å and in all at 3.02 Å. DFT often gives a metal weak moments that the real one lacks, so this one's may not be real.", "This is the lowest state found from 33 collinear starts. The list's distances and energies, per magnetic atom, are from rougher runs with fewer k-points, on the structure relaxed from parallel spins. With the two compared states relaxed and with the full k-points, this state lies 9.2 meV per magnetic atom below the state without moments. The atoms that count as magnetic here are half of the V.", "In its magnetic order, a distortion strains the crystal by up to 0.6%, which is averaged out in the structure that is given."]}}